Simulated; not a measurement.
{"formula": "NaAlSiO4", "space_group": "Pca2_1", "property": "point defect", "of": {"defect": "Al on Na's site", "site": ["Na", "4a", 0.0243, 0.0487, 0]}, "method": {"name": "HSE06 supercell at one k-point, with the atoms held where r²SCAN left them after a search in PBEsol, and corrected for its size", "program": "VASP 6.6.1, with our DFT code for the band gap and the permittivities, and pydefect 0.10.1 for the correction"}, "notes": ["Charges from +2 to 0 were calculated, in a supercell of 112 atoms whose images lie 10.3 Å apart. There, at one mean-value k-point, away from Γ, VASP relaxed twelve defect structures with PBEsol, and then, with r²SCAN, the best at each charge that the defect held. A relaxation stops, often at its first step in the second functional, once it is predicted to gain under 4 meV more in the first or 8 meV in the second, and that gain is counted. One that runs out of steps may have up to 50 meV left. The size correction (after Kumagai and Oba) uses a static permittivity of 4.6 to 5.6 by axis. Of two sites it is on the one that is lowest at a charge of +2, by 0.17 eV in PBEsol. Its other charges were started only there, and on another site its levels may differ.", "Only the nearest neighbours are listed, so longer bonds may be left out.", "The remaining notes are on the crystal's structure and ground state.", "The gap in r²SCAN is typically 20 to 30% too narrow, by our tests."], "caution": "Some of these results are doubtful; see the notes after them.", "values": {"host_band_gap_eV": 6.52, "stable_charges": [2, 1, 0], "further_charges_may_be_stable": true, "transition_levels": [{"charges": "+2/+1", "above_valence_band_eV": 4.39, "below_conduction_band_eV": 2.13}, {"charges": "+1/0", "above_valence_band_eV": 4.44, "below_conduction_band_eV": 2.08}]}, "structure": {"cell": {"a": 10.259, "b": 5.16, "c": 13.999}, "sites": [["Na", "4a", 0.0243, 0.0487, 0], ["Na", "4a", 0.2123, 0.5582, 0.2476], ["Al", "4a", 0.0274, 0.9404, 0.7491], ["Al", "4a", 0.2203, 0.5472, -0.003], ["Si", "4a", 0.0312, 0.4412, 0.6224], ["Si", "4a", 0.2225, 0.0468, 0.3741], ["O", "4a", 0.0024, 0.856, 0.1515], ["O", "4a", -0.0075, 0.6241, 0.7124], ["O", "4a", 0.0575, 0.4882, 0.0296], ["O", "4a", 0.0708, 0.9875, 0.3482], ["O", "4a", 0.1837, 0.483, 0.5975], ["O", "4a", 0.1908, 0.9628, 0.7825], ["O", "4a", 0.2632, 0.8754, 0.4667], ["O", "4a", 0.2444, 0.3517, 0.3979]], "relaxed_in": "r²SCAN", "starting_structure": "a measured one from the Crystallography Open Database"}, "ground_state": {"method": "r²SCAN", "program": "our DFT code", "energy_above_hull_meV_per_atom": 0, "magnetic_order": "none"}, "notes_on_the_results": {"notes": ["VASP then ran HSE06 on three of the defect's structures and on the perfect cell, with the atoms held. Those are the states that were stable in r²SCAN or might become so, and the hybrid hasn't tested any other charge. The valence-band top is the perfect cell's highest level, moved by r²SCAN's step from its k-point to the true top, and the gap of 6.5 eV is HSE06's by our DFT code.", "As the Fermi level rises through the gap, the defect's charge goes from +2 to +1, then 0. (+2/+1) lies 4.39 eV above the valence-band top and 2.13 eV below the conduction-band bottom. (+1/0) lies 4.44 eV above the valence-band top and 2.08 eV below the conduction-band bottom. No negative state was found to be stable in the gap.", "Counting from the valence-band top, the study from r²SCAN's energies, in the same gap, has (+2/+1) at 4.37 eV; (+1/0) at 4.70 eV.", "At a charge of +2, it has 4 O at 1.85 to 1.90 Å, where Na had 4 O at 2.33 to 2.40 Å. At a charge of +1, with one unpaired electron and 53% of the atoms' spin on one Al, it has 4 O at 1.89 to 2.46 Å, where Na had 4 O at 2.33 to 2.40 Å. At a charge of 0, it has 4 O at 2.18 to 2.60 Å, where Na had 4 O at 2.33 to 2.40 Å.", "No run was made at a negative charge, since the search stops where PBEsol shows no level of the defect's own for more electrons, so such a state isn't ruled out.", "The charge +1 is stable by only 0.03 eV, which is within this method's error, so it may not be stable at all. HSE06 often makes so wide a gap too narrow, by a few tenths of an eV or, in the widest, by over 2 eV, so levels may lie further from one edge or both than is given, and one just inside the true gap may be missed."], "on_the_method": {"known_error": "This sort of defect wasn't checked systematically, but donors' levels deeper than 0.1 eV were 0.3 eV from measured ones on average, and anion vacancies' 0.5 eV."}}, "run_times": {"this_property": ["Our DFT code, r²SCAN single point (56 atoms, 16 k-points): 35 s on 4 vCPUs (AMD EPYC).", "Our DFT code, HSE06 single point (56 atoms, 8 k-points): 2.1 min on 32 vCPUs (AMD EPYC).", "Our DFT code, r²SCAN single point with band energies (56 atoms, 32 k-points, bands at 4 k-points): 24 s on 16 vCPUs (AMD EPYC).", "Our DFT code, r²SCAN DFPT Γ-point phonons, permittivity and Born charges with their ground state (56 atoms, 16 k-points, further k-points of its own for the field's response): 3.6 min on 16 vCPUs (AMD EPYC).", "pydefect, finite-size charge corrections, 11 runs: 2 to 3 s each on 4 vCPUs, summing to 27 s.", "Its runs, timed or not, include those on the perfect crystal, and the semilocal search for the defect's structures."]}}